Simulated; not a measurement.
{"formula": "BaCu2Sn2", "space_group": "C2/m", "property": "Bader charges", "method": {"name": "r²SCAN, with Bader's analysis of the density", "program": "our DFT code", "known_error": "In our tests on over 100 crystals, our DFT code's and VASP's mean charges of an element differed by 0.01 e in the median, and by about 0.3 e at most, in perchlorates, where our DFT code's match a calculation with all the electrons."}, "notes": ["A Bader charge is not an oxidation state: in a salt it's usually smaller, and in an alloy it also counts how the atoms share the space.", "Our own script averages the atoms' charges, and gives any maximum of the density on a bond between two like atoms of a non-metal or metalloid to those atoms.", "Electrons between the atoms, as in an electride, count as an atom's unless the density has a maximum there.", "The values leave out spin–orbit coupling."], "caution": "The crystal's structure or ground state is in some doubt; see the notes after the results.", "structure": {"cell": {"a": 11.981, "b": 4.359, "c": 4.893, "beta": 106.76}, "sites": [["Ba", "2a", 0, 0, 0], ["Cu", "4i", 0.2586, 0, 0.867], ["Sn", "4i", 0.34, 0, 0.4226]], "relaxed_in": "r²SCAN", "starting_structure": "a calculated one, made by putting other elements into a structure from the Materials Project or the Crystallography Open Database and relaxing it with the learned potential PET-OMat"}, "values": {"mean_charges_e": {"Ba": 1.27, "Cu": -0.37, "Sn": -0.27}, "mean_basin_volumes_Å3": {"Ba": 28.0, "Cu": 17.2, "Sn": 30.0}}, "ground_state": {"method": "r²SCAN", "program": "our DFT code", "energy_above_hull_meV_per_atom": 34, "magnetic_order": "none"}, "notes_on_the_results": {"notes": ["The remaining notes are on the crystal's structure and ground state.", "Learned potentials relaxed some other structures of this formula and put them higher, and DFT didn't calculate them, so one may still be lower."]}, "run_times": {"this_property": ["Our DFT code, r²SCAN single point with Bader charges (5 atoms, 800 k-points): 65 s on 4 vCPUs (Intel Xeon)."]}}